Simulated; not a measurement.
{"formula": "Y5Mg4Al", "space_group": "P4/mmm", "property": "phonon-limited electrical resistivity", "method": {"name": "An attempt at harmonic phonons and their coupling to each spin's electrons by linear response in PBEsol, without spin–orbit coupling", "program": "dft", "known_error": "It leaves out magnons and disorder of the spins, and in our tests it gave 0.24 to 0.79 times the measured resistivities of seven magnets that are ordered at 300 K, and Fe's current a polarisation of 21%, against 77% measured in a film (arXiv:2412.20531)."}, "notes": ["It's in PBEsol since we don't run r²SCAN's linear response on magnets."], "caution": "The crystal's structure or ground state is in some doubt; see the notes after the results.", "values": {"resistivity_300K_microohm_cm": null}, "structure": {"cell": {"a": 3.74, "c": 19.149}, "sites": [["Y", "1a", 0, 0, 0], ["Y", "2g", 0, 0, 0.2054], ["Y", "2g", 0, 0, 0.4089], ["Mg", "2h", 0.5, 0.5, 0.1029], ["Mg", "2h", 0.5, 0.5, 0.3065], ["Al", "1d", 0.5, 0.5, 0.5]], "relaxed_in": "r²SCAN", "starting_structure": "a calculated one from the Alexandria database"}, "ground_state": {"method": "r²SCAN", "program": "dft", "energy_above_hull_meV_per_atom": 9, "magnetic_order": "ferromagnetic", "kind_of_order_is_decided_in_this_method": false}, "notes_on_the_results": {"notes": ["No value is given. PBEsol loses its moments, so the response would be of another state than the ground state's. Either state may be the real one.", "The remaining notes are on the crystal's structure and ground state.", "The magnetic order is undecided, since the lowest states are too close to rank with confidence. DFT often gives a metal weak moments that the real one lacks, so this one's may not be real."]}, "run_times": {"this_property": ["PBEsol single point, 3 runs (10 atoms): from 7 s (36 k-points, spin-polarised) to 17 s (392 k-points, spin-polarised) on 4 vCPUs, summing to 33 s.", "PBEsol relaxation (10 atoms, 144 k-points, 5 steps): 9 s on 4 vCPUs (AMD EPYC).", "Together these used 2.8 vCPU-minutes."]}}